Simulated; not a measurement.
{"formula": "KNaNbOF5", "space_group": "Pna2_1", "property": "effective masses", "method": {"name": "r²SCAN without spin–orbit coupling or phonons, as the bare bands' conductivity masses, averaged over each edge's carriers at 300 K", "program": "The DFT code and BoltzTraP2 26.3.1"}, "notes": ["A carrier's mass is the harmonic mean over directions.", "The distance to the next band is the least at one k-point, among the states within 0.1 eV of the edge.", "A density-of-states mass gives the effective density of states at 300 K, and can lie under the conductivity mass where a band isn't parabolic.", "Values are capped at 50 mₑ. A heavier mass is only rough, and the interpolation's noise can make it far too light.", "Coordinates of k are in the reciprocal axes of the conventional cell.", "The remaining notes are on the crystal's structure and ground state.", "In a wide-gap oxide of Ti, V, Nb, Ta, Mo or W, the gap in r²SCAN is typically 0 to 15% below the measured edge of absorption, by our tests."], "caution": "Some of these results are doubtful; see the notes after them.", "values": {"electron_mass_mₑ": "over 50", "electron_masses_by_direction_mₑ": {"along c": "over 50", "along b": "over 50", "along a": "over 50"}, "electron_density_of_states_mass_mₑ": 48, "effective_density_of_conduction_states_at_300_K_per_cm3": 8.4e+21, "conduction_bottom_at": "Γ", "distance_to_the_next_conduction_band_eV": 0.0, "hole_mass_mₑ": "over 50", "hole_masses_by_direction_mₑ": {"along a": 42, "along c": "over 50", "along b": "over 50"}, "hole_density_of_states_mass_mₑ": 38, "effective_density_of_valence_states_at_300_K_per_cm3": 6e+21, "valence_top_at": "Γ", "distance_to_the_next_valence_band_eV": 0.0}, "structure": {"cell": {"a": 11.837, "b": 5.884, "c": 8.143}, "sites": [["K", "4a", 0.0402, 0.0331, 0], ["Na", "4a", 0.1374, 0.5508, 0.246], ["Nb", "4a", 0.1519, 0.5412, 0.7394], ["O", "4a", 0.2209, 0.902, 0.199], ["F", "4a", 0.003, 0.2842, 0.2762], ["F", "4a", 0.0467, 0.285, 0.705], ["F", "4a", 0.126, 0.647, 0.5152], ["F", "4a", 0.1396, 0.4641, 0.9727], ["F", "4a", 0.2116, 0.837, 0.8019]], "relaxed_in": "r²SCAN", "starting_structure": "a measured one from the Crystallography Open Database"}, "ground_state": {"method": "r²SCAN", "program": "dft", "energy_above_hull_meV_per_atom": 4, "magnetic_order": "none"}, "notes_on_the_results": {"notes": ["Electrons, whose edge lies at Γ: 290 mₑ along c, 990 along b and 2200 along a, with a harmonic mean of 610. Their density-of-states mass, with all bands and valleys, is 48.3 mₑ. Two bands meet at the edge, to within 5 meV.", "Holes, whose edge lies at Γ: 42.2 mₑ along a, 72 along c and 150 along b, with a harmonic mean of 68. Their density-of-states mass, with all bands and valleys, is 38.3 mₑ. At the edge's own wavevector, the next band lies 0.01 eV lower. Among the states within 0.1 eV of the edge, that vertical distance falls to zero.", "With spin–orbit coupling the conduction bottom is at a point near k = (0, 0.33, 0), so the electrons' masses may differ from these.", "A check of the slopes at some points suggests that the interpolation makes the electrons about 9% too heavy."], "on_the_method": {"known_error": "We have no test on bands as narrow as its electrons' and holes', whose masses depend strongly on the functional, and whose real carriers often hop as small polarons."}}, "run_times": {"this_property": ["r²SCAN single point with band energies, 4 runs (36 atoms, 16 k-points): from 15 s (bands at 26 k-points) to 3.6 min (bands at 320 k-points) on 16 vCPUs (AMD EPYC), summing to 7.9 min.", "r²SCAN single point with band energies, 2 runs (36 atoms, 16 k-points): 30 s (bands at 1 k-point) and 34 s (bands at 5 k-points) on 4 vCPUs (AMD EPYC).", "BoltzTraP2, band interpolation and Boltzmann transport (36 atoms, 16 bands, 76 irreducible k-points): 4 s on 4 vCPUs (AMD EPYC).", "Together these used 2.2 vCPU-hours."]}}